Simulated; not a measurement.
{"step": "IrF6* → IrF5* + F*", "covered_by": "Ir*, 30 in the cell, or 19.1 a nm²", "face": "IrSi(011)", "about": "Part of a network of reactions for the thermal atomic layer deposition of IrSi on itself. The slab was cut from the crystal at rev-vdW-DF2's lattice (a = 5.556, b = 3.295, c = 6.265 Å), and is 7.4 Å thick, with its lowest 50% of atoms held and Si outermost. In rev-vdW-DF2 it had the lowest surface energy, by only 1 to 3%, of 38 endings of 9 low-index faces that aren't polar, each in its smallest cell, at chemical potentials midway between those of the film's equilibria with its two neighbouring solids. In rev-vdW-DF2's tests of this slab with Cl, CO and an adatom, a finer k-mesh than the energies' moved an energy of adsorption by up to 0.03 eV (1.6%), and more held layers by 0.07 eV (4.1%), where the percentages are of those energies' mean size.", "method": "Plane-wave PAW DFT in our DFT code. rev-vdW-DF2 made the structures and vibrations, from starts that learned potentials proposed, and r²SCAN+rVV10, optB88-vdW and RPBE are single points on those structures. optB88-vdW is close kin to rev-vdW-DF2, so their agreement shows little. RPBE has no dispersion, so it binds large fragments too weakly, to the slab and to each other. A star marks what is adsorbed. Energies are electronic, with no zero-point energy unless they say so. PET-MAD ran with D3 dispersion. The slab is Ir48Si48, with its lowest 48 atoms held, in a cell of 1.57 nm² by 27.5 Å, with a dipole correction. Its k-mesh is 2×2 shifted for structures and 2×2 shifted for energies, which are extrapolated from a Gaussian smearing of 0.2 eV. Each energy had a search for lower electronic states. rev-vdW-DF2's also tested for a magnet, and the other methods have spin only where it found one. In a bond or a structure the slab's atoms are marked (s) and the layer's (l), and z is from the slab's highest atom under the layer alone. Atoms count as bonded within 1.22 times the sum of their covalent radii plus 0.1 Å, and hollows of different stacking aren't told apart. Wavenumbers are with the slab held still, so by the reduced mass the stretch of a bond to one of its atoms is too low, by up to about half where that atom is much the lighter. The layer is held still too, so the stretch of a heavy atom's bond to one of its light atoms can be several times too low. The layer serves as the surface. Its atoms stay near their places in the lowest arrangement found in which all touch the slab, and none of the slab's moves by over about 1.8 Å. Each energy is taken against that layer alone. Whatever the equation names is added to the whole layer. Whether such a layer would form, or last at a process's temperature, isn't tested here. Each reactant and product is at its lowest found, in a cell of its own with the whole layer.", "the_layer_alone_in_rev-vdW-DF2": {"copies_by_their_bonds": {"Ir to 1 Si": 10, "Ir to 1 Ir and 2 Si": 6, "no bond to the slab": 4, "Ir to 1 Ir": 2, "Ir to 1 Ir and 1 Si": 2, "Ir to 2 Ir and 1 Si": 2, "Ir to 4 Ir and 2 Si": 2, "Ir to 4 Ir and 3 Si": 2}, "contacts_of_bonding_length_between_copies": {"Ir–Ir": 92}}, "search": "The learned potential PET-MAD began 18 scans and 40 guesses with the bonds half made, and refined the lowest. DFT tried 3 of its lowest paths, and a lower one may exist. Moves between sites are taken to be faster than the step.", "known_errors": ["Against 15 barriers of small molecules on Ru, Rh, Ir and NiAl, derived from measurements (three are those of functionals that match molecular beams, one of them RPBE), the mean absolute error was 0.41 eV (46% of the mean size) in rev-vdW-DF2, 0.50 (55%) in r²SCAN+rVV10, 0.35 (39%) in optB88-vdW and 0.16 (18%) in RPBE. On average rev-vdW-DF2 put the 7 from the gas 0.56 eV (77%) too low, the 5 splittings on the surface 0.29 eV (31%) too low and the 3 recombinations 0.28 eV (22%) too high. In rev-vdW-DF2, 29 differences between them of over 0.2 eV (0.87 on average) were 58% off, and 86% had the right sign. So rev-vdW-DF2 missed our pass mark (0.2 eV and 25%, with differences under 50% off and 85% right in sign). RPBE met it. Trends between faces are barely tested. No measured case had a halogen, a precursor or a large ligand, or was on Mo or a silicide.", "In all 26 whole reactions that were checked against tabulated enthalpies (of metal halides, carbonyls and RuO₄), all four methods put the way from the gaseous precursor to the film too far uphill, by a mean 1.6 to 1.9 eV a molecule (47% to 57% of the mean size). Their spread doesn't show this error, and how it's shared among the steps is unknown.", "That check is of clean faces. Among spectators only two values were checked, water's binding among O on Ru and CO's barrier to burning among O on Rh (with 0.44 of a layer, against the measured 0.5), and the mean absolute error was 0.18 eV (20% of the mean size) in rev-vdW-DF2, 0.33 (37%) in r²SCAN+rVV10, 0.18 (21%) in optB88-vdW and 0.27 (30%) in RPBE. These are too few for a pass.", "A lower arrangement may exist. A fragment that is no step's reactant has seldom had such a start.", "Of 161 random states and tops on covered faces, a search twice as long from another seed found one lower by over 0.1 eV for 29 (18%), by 1.12 eV at most, and only a higher one for 25. It found one for 1 of the 2 that had none.", "In 14 random cases with no spin in the narrower cells, VASP's r²SCAN+rVV10 gave the saddles' heights over their two ends within 0.008 eV of this program's on average (1.0% of their mean size), and 0.04 eV at worst."], "outcome": "The top is a saddle that was converged on DFT's forces, with a negative curvature along its mode. DFT relaxations from its two sides gave the structures before and after it. Those could stop at 0.05 eV/Å, so either may be a shelf and no true minimum.", "top_above_the_reactants_eV": {"covered": {"rev-vdW-DF2": 0.09, "r²SCAN+rVV10": 0.3, "optB88-vdW": 0.03, "RPBE": -0.39, "range": "0.69 eV, 341% of their mean size (0.27 eV without RPBE)"}, "clean": {"rev-vdW-DF2": 0.15, "r²SCAN+rVV10": 0.21, "optB88-vdW": 0.15, "RPBE": 0.3}}, "top_above_the_free_molecule_eV": {"covered": {"rev-vdW-DF2": -2.33, "r²SCAN+rVV10": -2.7, "optB88-vdW": -2.54, "RPBE": -1.36, "range": "1.34 eV, 60% of their mean size (0.37 eV without RPBE)", "signs": "agree"}, "clean": {"rev-vdW-DF2": -4.21, "r²SCAN+rVV10": -4.66, "optB88-vdW": -4.45, "RPBE": -3.12}}, "rise_of_the_top_from_the_clean_face_eV": {"rev-vdW-DF2": 1.88, "r²SCAN+rVV10": 1.96, "optB88-vdW": 1.9, "RPBE": 1.76, "range": "0.20 eV, 11% of their mean size (0.08 eV without RPBE)", "signs": "agree"}, "rates": {"about": "By transition-state theory, at kT/h over the highest in free energy of the top and the two sides, with no tunnelling, diffusion or count of equivalent paths. Where two fragments meet, a constant is per site, and is to be multiplied by both coverages. The adsorbate's atoms vibrate harmonically on a rigid slab, with imaginary modes and those under 50 cm⁻¹ raised to that, which understates the entropy of what is loosely bound. They leave out the layer's own vibrations and the entropy of its arrangements. The products apart have no energy here, so no rise to them is counted.", "°C": [200, 300, 400], "forward": {"rev-vdW-DF2_zero_point_change_to_the_top_eV": -0.01, "rev-vdW-DF2_prefactor_over_the_top_at_300_°C_per_s": "6.9e+12", "log10_rate_constant_per_s": {"rev-vdW-DF2": [11.9, 12.1, 12.2], "r²SCAN+rVV10": [9.8, 10.3, 10.7], "optB88-vdW": [12.6, 12.7, 12.7], "RPBE": [13.0, 13.1, 13.1], "range": [3.2, 2.8, 2.4], "range_without_RPBE": [2.8, 2.4, 2.0]}}, "from_the_gas": {"about": "Of an ideal gas that is trapped at every collision, and then either leaves or takes this step, on 15 sites a nm².", "collisions_per_site_and_s_at_10_Pa": [4600.0, 4200.0, 3900.0], "log10_chance_per_collision": {"rev-vdW-DF2": [0.0, 0.0, 0.0], "r²SCAN+rVV10": [0.0, 0.0, 0.0], "optB88-vdW": [0.0, 0.0, 0.0], "RPBE": [0.0, 0.0, 0.0], "range": [0.0, 0.0, 0.0], "range_without_RPBE": [0.0, 0.0, 0.0]}}}, "in_rev-vdW-DF2": {"apart": {"IrF6*": "Ir to 1 Ir; F to 1 Ir (×4)"}, "along_the_path": {"before": {"eV_against_the_top_on_the_structures_mesh": -0.04, "parting_Ir1–F3_Å": 2.23, "bonded": "Ir to 1 Ir; F to 1 Ir (×3)"}, "top": {"eV_against_the_top_on_the_structures_mesh": 0.0, "parting_Ir1–F3_Å": 2.6, "bonded": "Ir to 1 Ir; F to 1 Ir (×3)"}, "after": {"eV_against_the_top_on_the_structures_mesh": -0.97, "parting_Ir1–F3_Å": 4.36, "bonded": "Ir to 1 Ir; F to 1 Ir (×3)"}}, "at_the_top": {"bonds_to_the_slab_Å": {"Ir1–Ir(l)": [2.57], "F3–Ir(l)": [1.95], "F5–Ir(l)": [2.09], "F6–Ir(l)": [2.07]}, "own_bonds_Å": {"Ir1–F2": 1.88, "Ir1–F4": 1.89, "Ir1–F5": 2.09, "Ir1–F6": 2.1, "Ir1–F7": 1.88}, "bader_charge_e": -1.35, "bader_charges_e": {"Ir1": 1.81, "F2": -0.46, "F3": -0.57, "F4": -0.51, "F5": -0.56, "F6": -0.57, "F7": -0.49}, "work_function_eV": {"the_layer_alone": 5.57, "with_it": 6.68}, "wavenumbers_cm-1": "44i 45 68 81 101 106 113 170 182 195 208 213 244 336 349 417 438 471 612 615 633", "structure_Å": "Ir1 0.00 0.00 5.06; F2 -1.30 -0.41 6.35; F3 2.27 0.78 4.07; F4 0.40 1.76 5.61; F5 -1.67 0.95 4.24; F6 -0.43 -2.02 4.66; F7 1.46 -0.80 5.93; Ir(l) -0.68 0.15 2.58; Ir(l) 3.52 1.08 2.60; Ir(l) -0.72 -2.57 2.68"}}, "notes": ["IrF6* is bound differently on the clean face (F to 1 Si (×2)), so the two faces' values are of unlike states.", "On the clean face, the saddle's mode hardly changes the reacting Ir–F distance, so it's mainly another motion, such as a turn, a slide or an approach to the slab.", "The two faces' tops are bound in unlike ways, so their difference includes a change of path.", "Where a top lies below the reactants or the products, the barrier is only the rise to the higher of those."], "doubts": ["Some of these results are doubtful; see the notes after them."], "notes_on_the_results": {"doubts": ["On PET-MAD 21 of 112 starts of IrF6* on the clean face broke up, so it may split as it lands. Its state is only the lowest that stayed whole.", "The top moves an atom of the slab or the layer by 0.84 Å, so it doesn't simply lie on the face as that was cut."]}, "run_times": ["a search for a fragment's layers with the learned potential PET-MAD (132 atoms): 4,849 s on 16 vCPUs (AMD EPYC).", "anneals by molecular dynamics, and relaxations with a learned potential, and not DFT (126 atoms): 136 s on one shared H100.", "relaxations with a learned potential, and not DFT (126 atoms): 2 s on one shared H100.", "rev-vdW-DF2 relaxation of a slab in our DFT code, 5 runs (126 atoms): 214 to 928 s each on 16 vCPUs (AMD EPYC, Intel Xeon).", "rev-vdW-DF2 single point on a slab in our DFT code, with a search for lower electronic states, 4 runs (126 to 133 atoms): 56 to 1,202 s each on 16 vCPUs (AMD EPYC, Intel Xeon).", "a search for a fragment's poses with the learned potential PET-MAD (133 atoms): 1,391 s on 16 vCPUs (AMD EPYC).", "a search for a step's saddles with the learned potential PET-MAD (133 atoms): 1,654 s on 16 vCPUs (AMD EPYC).", "rev-vdW-DF2 search for a saddle and its ends in our DFT code, with the learned potential PET-MAD choosing the steps (133 atoms): 5,964 s on 16 vCPUs (AMD EPYC).", "r²SCAN+rVV10 single point on a slab in our DFT code, with a search for lower electronic states, 2 runs (126 to 133 atoms): 240 to 381 s each on 16 vCPUs (AMD EPYC).", "optB88-vdW single point on a slab in our DFT code, with a search for lower electronic states, 2 runs (126 to 133 atoms): 52 to 135 s each on 16 vCPUs (AMD EPYC, Intel Xeon).", "RPBE single point on a slab in our DFT code, with a search for lower electronic states, 2 runs (126 to 133 atoms): 150 to 157 s each on 16 vCPUs (Intel Xeon).", "rev-vdW-DF2 force constants of an adsorbate by finite differences in our DFT code, 2 runs (133 atoms): 526 to 1,034 s each on 16 vCPUs (AMD EPYC)."]}